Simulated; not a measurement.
{"formula": "C18H11BF2N2O2", "space_group": "P2_1", "property": "orbital make-up of the electronic states", "method": {"name": "r²SCAN+rVV10, with Löwdin's projections of the states", "program": "our DFT code", "known_error": "In our tests on 61 crystals, our DFT code and VASP agreed within 0.05 eV on a centre and 1 point on a share nine times in ten, but another choice of orbitals often changes a share by 10 to 60% of itself, and typically moves a centre by 0.1 eV, or by 0.3 for an early metal's d and 0.7 for a metal's p."}, "notes": ["Our DFT code projects the states on free atoms' orbitals, made orthogonal by Löwdin's method, and our own script averages over energy, so counts and shares are approximate.", "A shell's centre is the mean energy of the middle 80% of its filled states, over all its element's atoms, and its marks are the means around their 10% and 90% points. Its count includes its share of the bonds, so a formally empty shell has one too.", "What a shell has below the lowest energy that is counted, as in the 2s bands of N, O and F, is left out, so its count can be short.", "Energies are from the valence-band top, and states are counted down to −12 eV. A shell may have gaps between its marks, so its centre is a mean and needn't be a level. Weight in a distant band can pull a mark far out, and the centre too.", "The shares of the highest filled and the lowest empty state are means over any states that are degenerate with them. Those within 0.3 eV can differ, since a flatter band nearby can outweigh that state.", "The rest of the states lies in shells that aren't named, such as most elements' outer s, or in no orbital, as between the atoms."], "caution": "The crystal's structure or ground state is in some doubt; see the notes after the results.", "values": {"filled_shells": {"C 2p": {"electrons_per_atom": 2.7, "centre_eV": -5.08, "lower_mark_eV": -9.5, "upper_mark_eV": -0.9}, "H 1s": {"electrons_per_atom": 0.7, "centre_eV": -6.23, "lower_mark_eV": -9.8, "upper_mark_eV": -3.7}, "B 2p": {"electrons_per_atom": 1.0, "centre_eV": -7.44, "lower_mark_eV": -9.8, "upper_mark_eV": -4.8}, "O 2p": {"electrons_per_atom": 4.4, "centre_eV": -5.08, "lower_mark_eV": -9.6, "upper_mark_eV": -1.7}, "N 2p": {"electrons_per_atom": 3.3, "centre_eV": -5.59, "lower_mark_eV": -9.8, "upper_mark_eV": -1.2}, "F 2p": {"electrons_per_atom": 5.5, "centre_eV": -4.94, "lower_mark_eV": -7.6, "upper_mark_eV": -3.5}}, "shares_within_0.3_eV_of_the_valence_band_top_percent": {"C 2p": 91, "O 2p": 6, "H 1s": 1, "N 2p": 1, "the rest": 1}, "shares_within_0.3_eV_of_the_conduction_band_bottom_percent": {"C 2p": 84, "O 2p": 7, "N 2p": 6, "H 1s": 1, "the rest": 2}, "shares_of_the_highest_filled_state_percent": {"C 2p": 92, "O 2p": 5, "N 2p": 1, "H 1s": 1, "the rest": 1}, "shares_of_the_lowest_empty_state_percent": {"C 2p": 82, "N 2p": 7, "O 2p": 7, "H 1s": 1, "the rest": 2}}, "structure": {"cell": {"a": 7.337, "b": 9.749, "c": 9.728, "beta": 94.12}, "sites": [["C", "2a", 0.0148, 0, 0.3982], ["C", "2a", 0.0458, 0.223, 0.3504], ["C", "2a", 0.0849, 0.6645, 0.7448], ["C", "2a", 0.1095, 0.1193, 0.4396], ["C", "2a", 0.1138, 0.9939, 0.8529], ["C", "2a", 0.1612, 0.8641, 0.9025], ["C", "2a", 0.1631, 0.0869, 0.9596], ["C", "2a", 0.1709, 0.7232, 0.8641], ["C", "2a", 0.2416, 0.0138, 0.0717], ["C", "2a", 0.2685, 0.6553, 0.9748], ["C", "2a", 0.2925, 0.5186, 0.0064], ["C", "2a", 0.3281, 0.7565, 0.0865], ["C", "2a", 0.3378, 0.5865, 0.2508], ["C", "2a", 0.3536, 0.4861, 0.1477], ["C", "2a", 0.38, 0.5541, 0.3884], ["C", "2a", 0.4162, 0.3553, 0.1863], ["C", "2a", 0.4477, 0.4244, 0.4236], ["C", "2a", 0.4671, 0.3252, 0.3225], ["H", "2a", 0.0232, 0.8979, 0.4409], ["H", "2a", 0.0546, 0.0198, 0.7516], ["H", "2a", 0.0938, 0.3274, 0.3479], ["H", "2a", 0.1446, 0.1965, 0.9558], ["H", "2a", 0.2121, 0.1281, 0.5243], ["H", "2a", 0.2953, 0.0475, 0.172], ["H", "2a", 0.3612, 0.6314, 0.4661], ["H", "2a", 0.4232, 0.2774, 0.1075], ["H", "2a", 0.4766, 0.7715, 0.0984], ["H", "2a", 0.4839, 0.4014, 0.531], ["H", "2a", 0.4827, 0.7236, 0.6507], ["B", "2a", 0.2546, 0.4301, 0.7695], ["O", "2a", 0.2569, 0.4158, 0.9223], ["O", "2a", 0.2733, 0.715, 0.2185], ["N", "2a", 0.1016, 0.5266, 0.712], ["N", "2a", 0.2389, 0.8795, 0.0363], ["F", "2a", 0.2286, 0.3007, 0.7152], ["F", "2a", 0.4232, 0.485, 0.7383]], "relaxed_in": "r²SCAN+rVV10", "starting_structure": "a measured one from the Crystallography Open Database"}, "ground_state": {"method": "r²SCAN+rVV10", "program": "our DFT code", "energy_above_hull_meV_per_atom": 261, "magnetic_order": "none"}, "notes_on_the_results": {"notes": ["The remaining notes are on the crystal's structure and ground state.", "In our tests on crystals of molecules, so narrow a gap in r²SCAN+rVV10 was typically 25 to 40% narrower than HSE06's, which may itself be too narrow."]}, "run_times": {"this_property": ["Our DFT code, r²SCAN+rVV10 single point with density of states (72 atoms, 36 k-points, 288-point k-mesh for the density of states): 8.4 min on 16 vCPUs (Intel Xeon)."]}}